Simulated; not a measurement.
{"formula": "Ca3Ga3TaSi2O14", "space_group": "P321", "property": "the elastic constants, and the bulk, shear and Young's moduli, in HSE06+D3", "method": {"name": "small strains in HSE06, starting from the crystal as relaxed in HSE06+D3", "program": "dft", "run_in": "HSE06+D3", "as_run": ["The DFT code strained the relaxed crystal in HSE06+D3. Its stresses are corrected for a coarse k-mesh by runs of r²SCAN+rVV10."], "in_general": "The crystal is relaxed in HSE06, with D3 dispersion if its ground state is in HSE06+D3 or has layers, chains or molecules, and strained slightly along each independent direction, in its magnetic order. Each cell's atoms are relaxed on a coarse k-mesh, and r²SCAN's change of stress on a fine one corrects for that, except in magnetic, correlated or nearly gapless insulators. The moduli are Hill's means at 0 K. The DFT code relaxes the crystal and each strained cell's atoms, and gives the stresses. Our own scripts combine them and fit the constants."}, "notes": ["The DFT code strained the relaxed crystal in HSE06+D3. Its stresses are corrected for a coarse k-mesh by runs of r²SCAN+rVV10."], "values": {"bulk_modulus_in_HSE06+D3_in_GPa": 116, "shear_modulus_in_HSE06+D3_in_GPa": 43, "Young's_modulus_in_HSE06+D3_in_GPa": 114}, "structure": {"cell": {"a": 8.039, "c": 4.951}, "sites": [["Ca", "3e", 0.4244, 0, 0], ["Ga", "3f", 0.746, 0, 0.5], ["Ta", "1a", 0, 0, 0], ["Si", "2d", "1/3", "2/3", 0.552], ["O", "2d", "1/3", "2/3", 0.2306], ["O", "6g", 0.0823, 0.2251, 0.2369], ["O", "6g", 0.1548, 0.6789, 0.6917]], "relaxed_in": "HSE06+D3", "starting_structure": "a measured one from the Crystallography Open Database"}, "notes_on_the_results": {"notes": ["Elastic constants in GPa (atoms relaxed under strains of about 1%, x along a and y in the plane of a and b): C₁₁ = 164, C₁₂ = 80.1, C₁₃ = 83.2, C₃₃ = 241, C₄₄ = 35.2, C₁₄ = −0.6.", "A polycrystal, by Hill's mean: bulk modulus 116 GPa, shear modulus 42.7 GPa, Young's modulus 114 GPa, Poisson's ratio 0.34.", "Held at the hybrid's lattice and not its own, and with its atoms relaxed, r²SCAN+rVV10 gives a bulk modulus of 122 GPa and a shear modulus of 44.9 GPa."]}, "run_times": {"this_calculation": ["r²SCAN+rVV10 relaxation in a fixed cell for the elastic constants, 5 runs (23 atoms, 72 k-points): from 38 s (6 steps) to 3.0 min (7 steps) on 16 vCPUs, summing to 8.1 min.", "HSE06+D3 relaxation in a fixed cell for the elastic constants, 4 runs (23 atoms, 16 k-points): from 1.8 min (3 steps) to 6.2 min (9 steps) on 16 vCPUs (AMD EPYC), summing to 15 min.", "r²SCAN+rVV10 single point for the elastic constants, 4 runs (23 atoms, 16 k-points): 19 to 22 s each on 4 vCPUs (Intel Xeon), summing to 83 s.", "r²SCAN+rVV10 single point for the elastic constants, 4 runs (23 atoms, 72 k-points): 8 to 24 s each on 16 vCPUs (AMD EPYC), summing to 49 s.", "Together these used 6.6 vCPU-hours."]}}